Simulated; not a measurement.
{"formula": "Ca2LaRh", "space_group": "Cmcm", "property": "Bader charges", "method": {"name": "r²SCAN, with Bader's analysis of the density", "program": "our DFT code", "known_error": "In our tests on over 100 crystals, our DFT code's and VASP's mean charges of an element differed by 0.01 e in the median, and by about 0.3 e at most, in perchlorates, where our DFT code's match a calculation with all the electrons."}, "notes": ["A Bader charge is not an oxidation state: in a salt it's usually smaller, and in an alloy it also counts how the atoms share the space.", "Our own script averages the atoms' charges, and gives any maximum of the density on a bond between two like atoms of a non-metal or metalloid to those atoms.", "Electrons between the atoms, as in an electride, count as an atom's unless the density has a maximum there."], "structure": {"cell": {"a": 3.955, "b": 13.102, "c": 9.864}, "sites": [["Ca", "8f", 0, 0.1492, 0.0725], ["La", "4c", 0, 0.4102, 0.25], ["Rh", "4c", 0, 0.7742, 0.25]], "relaxed_in": "r²SCAN", "starting_structure": "a calculated one from the Alexandria database"}, "values": {"mean_charges_e": {"Ca": 1.06, "La": 0.35, "Rh": -2.47}, "mean_basin_volumes_Å3": {"Ca": 21.0, "La": 42.4, "Rh": 43.4}}, "ground_state": {"method": "r²SCAN", "program": "our DFT code", "energy_above_hull_meV_per_atom": 0, "magnetic_order": "none"}, "run_times": {"this_property": ["Our DFT code, r²SCAN single point with Bader charges (8 atoms, 432 k-points): 39 s on 4 vCPUs (AMD EPYC)."]}}